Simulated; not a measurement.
{"formula": "TiAl3", "space_group": "I4/mmm", "property": "dilute substitutional solute", "of": {"solute": "Si"}, "method": {"name": "r²SCAN supercell, relaxed in a fixed cell and corrected for its strain", "program": "dft", "known_error": "In pure non-magnetic metals, plain r²SCAN missed 22 measured heats of solution by 0.13 eV on average and up to 0.5, 32 changes of volume by 0.6 Å³ and up to 3.8, with transition metals' the worst, and 18 bindings with a vacancy by 0.07 eV and up to 0.2, and all three heats at saturation were 0.3 to 0.7 eV too high; no compound was checked."}, "notes": ["One atom of Si took the place of one of Al or Ti in a supercell of 80 atoms that repeats every 8.6 Å, and the atoms were relaxed in the fixed cell. Each of seven unlike sites was calculated.", "An element's sites are numbered in the order in which the structure lists them."], "structure": {"cell": {"a": 3.853, "c": 33.607}, "sites": [["Ti", "4e", 0, 0, 0.0583], ["Ti", "4e", 0, 0, 0.3135], ["Al", "4c", 0, 0.5, 0], ["Al", "4d", 0, 0.5, 0.25], ["Al", "4e", 0, 0, 0.1873], ["Al", "4e", 0, 0, 0.4377], ["Al", "8g", 0, 0.5, 0.1236]], "relaxed_in": "r²SCAN", "starting_structure": "a calculated one from the Materials Cloud three-dimensional crystals database, as copied in the data set Massive Atomic Diversity"}, "values": {"replaces": "Al", "site": ["Al", "4e", 0, 0, 0.1873], "heat_of_solution_from_its_element_eV": -0.35, "chemical_potential_of_the_replaced_atom_for_that_heat_from_its_element_eV": -0.34, "heat_of_solution_at_saturation_eV": 0.01, "change_of_volume_Å3_per_solute_atom": -3.5}, "ground_state": {"method": "r²SCAN", "program": "dft", "energy_above_hull_meV_per_atom": 0, "magnetic_order": "none"}, "notes_on_the_results": {"notes": ["Its heat of solution on Al3 is −0.35 eV, counted from Si (space group Fd-3m), so dissolving it gives off heat. That is for the growth of the host that favours the solute most, with a chemical potential, counted from the element at 0 K, of −0.34 eV for Al, in equilibrium with solid TiAl₂ from the Materials Project. The heat would be −0.30 eV on Al2, −0.24 eV on Al1, −0.20 eV on Al4, −0.19 eV on Al5, 1.29 eV on Ti1 and 1.62 eV on Ti2, in the growth that favours each. So those differences needn't be site preferences. The Si prefers the site of Al3 to that of Ti1 by 2.66 eV where the host is grown poorest in Al, and the site of Al3 to that of Ti1 by 1.29 eV where it is poorest in Ti. At saturation the heat on Al3 is 0.01 eV, with chemical potentials, counted from the elements at 0 K, of −0.02 eV for Si and 0.00 eV for Al, in equilibrium with solid Ti₂Al₅Si from our own calculations. That heat depends on how stable solid Ti₂Al₅Si really is, for which only a predicted structure was used. With little or no cost even then, it may dissolve far beyond the dilute limit, or form a compound that isn't listed.", "With the Si on Al3, relaxing moves the nearest atoms: 4 Ti by 0.08 Å inwards; 8 Al by 0.01 Å outwards. The Si stays on the site, and as nearest neighbours has 4 Ti at 2.64 Å and 8 Al at 2.86 to 2.89 Å. By the cell's stress and the host's bulk modulus, each atom of Si would shrink the crystal by 3.5 Å³, or 22% of a mean atom's volume. This state has no moments, and no run started with one on the solute.", "On Al2 the Si would change the volume by −4.2 Å³, and has 8 Al at 2.70 to 2.89 Å and 4 Ti at 2.83 Å. On Al1 it would change the volume by −3.6 Å³, and has 4 Ti at 2.70 Å and 8 Al at 2.71 to 2.87 Å. On Al4 it would change the volume by −3.3 Å³, and has 4 Ti at 2.66 Å and 8 Al at 2.80 to 2.89 Å. On Al5 it would change the volume by −4.0 Å³, and has 8 Al at 2.70 to 2.91 Å and 4 Ti at 2.80 to 2.89 Å. On Ti1 it would change the volume by +2.2 Å³, and has 12 Al at 2.68 to 3.02 Å.", "No site between the atoms was calculated. Each cell was relaxed again after the Si had been pushed 0.3 Å off its place, so that no symmetry could hold it. That gained no more than 0.02 eV. A lower form may still have been missed. Zero-point motion and the entropy of vibrations are left out."]}, "run_times": {"this_property": ["Choice of a supercell: 3 s on 16 vCPUs (AMD EPYC).", "r²SCAN single point, 17 runs: from 40 s (16 atoms, 700 k-points) to 4.8 min (80 atoms, 140 k-points) on 16 vCPUs (AMD EPYC), summing to 42 min.", "r²SCAN relaxation in a fixed cell, 21 runs (80 atoms, 18 k-points): from 30 s (4 steps) to 1.9 min (8 steps) on 16 vCPUs (AMD EPYC), summing to 24 min.", "Together these used 18 vCPU-hours.", "Its runs, timed or not, include those on the perfect crystal, but not any shared ones behind its elements' energies and its competing phases."]}}